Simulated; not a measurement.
{"what": "One Ar atom of 50 eV hits bare Al(100), along the normal, as an ion from a plasma would", "aimed_at": "a point 0.1 Å from the highest Al atom", "series": "Other records change one of the energy, the projectile, the angle, the aim and the surface.", "method": "Born–Oppenheimer dynamics on r²SCAN forces from plane-wave PAW DFT in VASP, at a cutoff of 400 eV, with the PAW files Al_GW and Ar_GW, the Γ point, Gaussian smearing of 0.2 eV and no dipole correction. Our script moved the atoms by velocity Verlet, with a varying time step. The slab was relaxed in r²SCAN, to forces of 0.03 eV/Å, and starts at rest, with no thermal or zero-point motion. The Ar arrives as a neutral atom with 50 eV far from the surface, and stands for an ion that has been neutralised on its way in. The atoms at the slab's back are on weak springs, with friction and a mass of at least 16 daltons, so that they take up the shock as a deep solid would. Atoms over 5.4 Å to the side of the first contact have a weaker friction, which takes up what would have spread sideways, unless the projectile has touched them or they're off their sites. Spin-polarised states are tried as atoms come loose, but only for H and for those with two or more unpaired electrons when free, and not always for fast ones, which can be taken out from 1 Å beyond a bond's length. If a trial's state is lower, and the atom or group that gains the moment is loose, that gets the difference back as motion, having been pulled back by too high a state. Otherwise the difference is lost. Whatever comes clear of the slab is taken out of the cell, and its energy is corrected for the rest of its way by calculating it and the slab apart. The run ends 60 fs after the last atom had 1 eV or was on its way out, or at a limit of time or steps. It goes on for up to 510 fs after the hardest collision while a halogen, or a projectile heavier than He, is driven in and most of the energy is potential, since it may then rebound. If a bond has changed, an atom other than H is over 2 Å from its place, or the slab has gained or lost an atom, it's then relaxed with its back held, which is a sudden quench.", "surface": "The slab was cut from the bulk crystal, with 5 atomic layers. The lowest 2 are held at the bulk's places. For this impact it was repeated sideways, to 1.44 times the area. The cell is Al₁₁₅, over 183 Å², and 8.0 Å thick. Here only 23 atoms count as its back, and the rest are free.", "known_errors": "This is one trajectory, and no yield or mean. The first collision changes smoothly with the aim and the energy, but what leaves and what damage stays can change wholly with a shift of a few tenths of an Å, as a real surface's vibrations would bring. The surface is undamaged, where one under a plasma is soon disordered. The electrons stay in their ground state, so an ion's neutralisation energy and any heating of the electrons are left out. Along the part of its path that lies no more than 1 Å outside the slab, Lindhard and Scharff's formula puts the projectile's loss to them at 0.3 eV (under 1% of its energy), which is only a rough guide for so slow an atom. The usual cells' sizes and frictions were tested with the learned potential NEP89 and a ZBL repulsion, on 780 impacts of Ar at 25 to 75 eV on 13 surfaces, against cells of about 800 to 1,500 atoms, which for the amorphous ones were wider but no deeper. The projectile's fate was the same in 97%, and the energy that it kept differed by a mean 0.4% of the impact's. Where either cell lost an atom off its top, both lost as many in about 70%. The counts of broken bonds differed by 28% of their mean. In r²SCAN this method passed our check against measured scattering and trapping of noble gases on Pt and W, which doesn't test damage or sputtering. For Xe of 4 to 14 eV on Pt(111), the 89 of 96 trajectories that left at the measured angles lost a mean 47% of their energy, against 53% measured at 800 K (Rettner, Barker and Bethune, Phys. Rev. Lett. 67, 2183 (1991), read off a later replot). Their mean error was 11% of the loss, and 34% of its larger changes, of which 94% had the right sign. That met the mark that we had set beforehand. Of He atoms of 8, 15 and 25 eV on W(100), in a narrower cell of 64 atoms with the c(2×2) reconstruction, 0 of 32, 4 of 32, 9 of 32 weren't reflected, which a thin slab and a short run overstate, against 1%, 6%, 20% measured (van Gorkum and Kornelsen, Radiat. Eff. 52, 25 (1980)). That met the mark that we had set beforehand.", "depths": "Depths count down from the host's top, which is the highest atom of its own elements in the slab at rest, outside any loose molecule, and are negative above that. Bonds are judged by distance.", "first_atoms_near_the_line_of_flight_in_r²SCAN": [{"atom": "Al", "depth_Å": 0.0, "off_the_line_by_Å": 0.1, "bonded_to": "8 Al", "its_shortest_bond_Å": 2.82, "Bader_charge_e": 0.03}, {"atom": "Al", "depth_Å": 2.11, "off_the_line_by_Å": 1.9, "bonded_to": "12 Al", "its_shortest_bond_Å": 2.82, "Bader_charge_e": -0.04}, {"atom": "Al", "depth_Å": 2.11, "off_the_line_by_Å": 1.95, "bonded_to": "12 Al", "its_shortest_bond_Å": 2.82, "Bader_charge_e": -0.04}, {"atom": "Al", "depth_Å": 4.22, "off_the_line_by_Å": 0.1, "bonded_to": "12 Al", "its_shortest_bond_Å": 2.82, "Bader_charge_e": 0.03}], "outcome_in_r²SCAN": "The Ar is reflected, and keeps 2.46 eV (4.9% of its energy). Nothing else leaves within 319 fs. The impact reaches the slab's back, so the slab wasn't relaxed.", "the_trajectory_in_r²SCAN": {"fs": 319, "steps": 148, "the_projectile's_greatest_depth_Å": 0.27, "its_closest_approaches_Å": {"Al": 1.34}, "what_came_clear": [{"what": "Ar", "through": "the top", "clear_after_fs": 261, "kinetic_energy_far_away_eV": 2.46, "degrees_from_the_normal": 2, "turned_by_degrees": 178, "cost_of_the_rest_of_its_way_when_taken_out_eV": 0.04}], "greatest_kinetic_energy_of_one_of_the_slab's_atoms_eV": {"Al": {"in_the_trajectory": 40.87, "from_a_head-on_collision_of_two_free_atoms": 48.12}}, "where_the_energy_is_at_the_end_eV": {"the_motion_of_all_that_left": 2.46, "the_motion_of_all_that_stayed": 2.77, "potential_energy": 5.59, "taken_up_by_friction": 39.03, "lost_by_the_total's_error": 0.15}, "some_steps": {"columns": ["fs", "the projectile's depth, Å", "its kinetic energy, eV", "its nearest atom, Å", "the slab's kinetic energy, eV", "the potential energy, eV"], "rows": [[0.8, -3.87, 50.02, "Al 3.87", 0.0, -0.02], [5.0, -3.22, 49.96, "Al 3.22", 0.0, 0.05], [9.2, -2.57, 49.48, "Al 2.57", 0.0, 0.53], [13.4, -1.92, 47.3, "Al 1.94", 0.04, 2.65], [18.0, -1.28, 28.9, "Al 1.39", 3.82, 17.33], [19.1, -1.16, 20.02, "Al 1.34", 9.22, 20.99], [31.5, -0.65, 1.58, "Al 2.77", 37.87, 10.56], [61.0, -0.07, 0.46, "Al 2.82", 23.32, 25.17], [146.3, -0.04, 0.68, "Al 3.15", 5.66, 13.37], [196.9, -1.25, 2.0, "Al 3.14", 5.28, 7.74], [215.8, -1.87, 2.33, "Al 3.36", 4.64, 7.23], [253.5, -3.16, 2.5, "Al 4.11", 4.82, 5.61], [296.1, null, null, null, 3.29, 5.81]]}}, "the_hardest_collision": {"about": "The step with the greatest force on the projectile, before anything had left. Its potential energy counts from the slab at rest and the projectile far away, and is a single point in each method on r²SCAN's structures. ", "fs": 19.1, "depth_Å": -1.16, "nearest_atom": "Al", "distance_Å": 1.34, "r²SCAN_force_eV_per_Å": 82.4, "the_projectile's_kinetic_energy_eV": 20.02, "potential_energy_eV": {"r²SCAN": 20.99, "r²SCAN+rVV10": 20.86, "PBEsol": 20.59, "RPBE": 21.63}, "the_methods'_spread": "1.04 eV, which is 2% of the impact's energy"}, "starting_structure": {"about": "36 atoms at and beneath the first contact, relaxed in r²SCAN. All places are in Cartesian Å, with x and y from the aim, and z from the host's top. The line of flight crosses x = y = 0 at z = 0.00.", "cell": [[-11.281, 8.461, 0.0], [-2.82, -14.101, 0.0], [0.0, 0.0, 22.0]], "atoms": ["Al -0.09 -0.03 0.00", "Al 2.73 -0.04 0.00", "Al -0.09 2.79 0.00", "Al -0.09 -2.85 0.00", "Al -2.91 -0.04 0.00", "Al 2.73 2.79 0.00", "Al 2.73 -2.86 0.00", "Al -2.91 2.78 0.00", "Al -2.91 -2.86 0.00", "Al 5.55 -0.03 0.00", "Al -0.09 5.61 0.00", "Al -0.09 -5.67 0.00", "Al -5.73 -0.03 0.00", "Al 5.55 2.79 0.00", "Al 2.73 5.61 0.00", "Al 1.32 1.38 -2.11", "Al 1.32 -1.44 -2.11", "Al -1.50 1.37 -2.11", "Al -1.50 -1.45 -2.11", "Al 4.14 1.37 -2.11", "Al 4.14 -1.45 -2.11", "Al 1.32 4.20 -2.11", "Al -1.50 4.20 -2.11", "Al 1.32 -4.27 -2.11", "Al -1.50 -4.26 -2.11", "Al -4.32 1.38 -2.11", "Al -4.32 -1.45 -2.11", "Al -0.09 -0.03 -4.22", "Al 2.73 -0.04 -4.22", "Al -0.09 2.79 -4.22", "Al -0.09 -2.86 -4.22", "Al -2.91 -0.04 -4.22", "Al 2.73 2.79 -4.22", "Al 2.73 -2.86 -4.22", "Al -2.91 2.79 -4.22", "Al -2.91 -2.86 -4.22"]}, "run_times": ["r²SCAN relaxation in VASP (115 atoms): 737 s on 32 vCPUs (AMD EPYC).", "single points of a free atom or molecule in VASP, in several spin states (r²SCAN) (1 atoms): 32 s on 16 vCPUs (AMD EPYC).", "a leg of a r²SCAN trajectory in VASP (116 atoms): 11,532 s on 32 vCPUs (AMD EPYC).", "single points in VASP (r²SCAN, r²SCAN+rVV10, PBEsol, RPBE), 2 runs (115 to 116 atoms): 261 to 394 s each on 32 vCPUs (AMD EPYC, Intel Xeon).", "single points of a free atom or molecule in VASP, in several spin states (r²SCAN, r²SCAN+rVV10, PBEsol, RPBE) (1 atoms): 54 s on 16 vCPUs (AMD EPYC).", "r²SCAN single point in VASP, with Bader's charges by critic2 (115 atoms): 259 s on 32 vCPUs (Intel Xeon)."]}